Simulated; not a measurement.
{"formula": "MnIr7", "space_group": "Fm-3m", "property": "magnetic ground state among collinear orders", "method": {"name": "r²SCAN", "program": "dft", "known_error": "On metals of V to Ni other than oxides and halides in our tests, it told rightly whether a magnet has a net moment or is an antiferromagnet in 82 of 96, made strong magnets' net moments 14% too large on average, and gave moments to 13 of 22 that have no magnetic order. Its competing phases and elements may have used one too. Put on one zero, their energies agreed within 0.13 meV per atom in nine of ten, but about one magnetic run in fifty ended in another state."}, "notes": ["The moments are spins alone, and a site's is that within a sphere whose radius is about 0.4 of its atom's shortest bond.", "The values with spin–orbit coupling rest on a further run, with no atom moved and the spins started along c. All the others leave it out.", "r²SCAN can give a metal moments that are too large, or that the real one lacks, and can choose the wrong order."], "caution": "Some of these results are doubtful; see the notes after them.", "values": {"magnetic_order": "antiferromagnetic", "kind_of_order_is_decided_in_this_method": true, "net_moment_μB_per_formula_unit": 0.0, "site_moments_μB": {"Mn": [3.65, -3.65]}, "with_spin_orbit": {"sizes_of_spin_moments_μB": {"Mn": 3.61}}, "without_it_on_the_same_k_points": {"sizes_of_spin_moments_μB": {"Mn": 3.62}}, "list_of_orders": [{"order": "the ground state's order (spins opposed in 2/3 of the Mn–Mn pairs at 5.43 Å)", "energy_meV_per_magnetic_atom": -185}, {"order": "spins opposed in half of the Mn–Mn pairs at 5.43 Å", "energy_meV_per_magnetic_atom": -149}, {"order": "parallel spins", "energy_meV_per_magnetic_atom": 0}]}, "structure": {"cell": {"a": 7.671}, "sites": [["Mn", "4a", 0, 0, 0], ["Ir", "4b", 0.5, 0.5, 0.5], ["Ir", "24d", 0, 0.25, 0.25]], "relaxed_in": "r²SCAN", "starting_structure": "a calculated one from the Alexandria database"}, "ground_state": {"method": "r²SCAN", "program": "dft", "energy_above_hull_meV_per_atom": 0}, "notes_on_the_results": {"notes": ["By their coarse meshes of k-points, the list's energies can be several meV off.", "Spins are opposed in 2/3 of the Mn–Mn pairs at 5.42 Å and in none at 7.67 Å. The spins form alternating (100) layers, 3.8 Å apart.", "This is the lowest state found from three collinear starts. The list's distances and energies, per Mn, are from rougher runs with fewer k-points, on the structure relaxed from parallel spins. With the two compared states relaxed and with the full k-points, this state lies 157 meV per Mn below parallel spins."]}}